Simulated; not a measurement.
{"material": "amorphous Y₀.₈Al₀.₂O₁.₅ on GaAs", "family": "amorphous insulators on silicon, germanium and other cubic channels", "design": {"channel": "GaAs", "host": "Y", "guest": "Al", "share": 0.2, "nitrogen": 0}, "what": "one periodic stack of amorphous Y₀.₈Al₀.₂O₁.₅ and GaAs(001), with two interfaces", "formula": "Al10Ga48Y40As40O87", "method": "A stack is periodic, with two abrupt interfaces on GaAs(001), and has no native oxide, interlayer, hydrogen or fixed charge. Both of the channel's faces end in Ga. The insulator has just enough extra anions to take the electrons of the faces' cut bonds. The insulator was melted and quenched between the faces by the learned potential PET-MAD, with every mass set to 25 u, under restraints that keep the channel whole, its back bonds free of anions, the anions apart and the film unpolarised. Then r²SCAN relaxed it for up to about eight steps at one k-point, with the channel's inner planes held, and lined up the two sides by the potentials at their atoms. The insulator's edges are medians over 6 cells of the glass alone, which PET-MAD quenched and r²SCAN relaxed. They are from PBE0 with 1/ε∞ of exact exchange, in one snapshot of PET-MAD's zero-point and 300 K vibrations. The channel's edges are HSE06's at r²SCAN's lattice, with the valence edge raised as spin–orbit coupling raises r²SCAN's. The code is our DFT code, but for the channel's lattice and spin–orbit shift and the glass's ε∞, which are VASP's.", "check_against_measurements": {"summary": "This method failed its check, against internal photoemission from one group on 12 channels and photoemission from seven groups on silicon. Between channels, a change in the insulator's conduction edge over the channel's valence edge was 0.68 eV off (root mean square), where 0.5 was allowed and predicting no change gives 0.70. A change of insulator was 0.69 eV off for electrons, against 0.64, and 0.87 for holes, against 0.92. Without silica, both were about twice as far off as predicting no change. Against internal photoemission, the conduction edges of insulators other than silica lay 0.5 eV too low on silicon, on average, and 0.5 eV too high on germanium. Barriers for holes were 0.7 eV too high on average, and Al₂O₃'s and HfO₂'s on silicon 0.9 to 2.3 eV too high. Nine of the alloy channels weren't compared, SiGe among them. The channel's gap, which the barrier for electrons subtracts, is unchecked, as are the density, the permittivity and the bonds.", "properties": {}}, "caveats": ["The potential feels no long-range field, and it sets where the ions near the interface end up, and so the interface's dipole. Melting eight pairs again in r²SCAN moved their mean barriers by up to 0.7 eV, and the standard errors leave that out.", "A stack has a gap if r²SCAN gives it over 0.3 eV at its one k-point. The others are averaged in, and the mean is unsound if they are the majority.", "By our own rule, a cell is partly crystallised if its cations' strongest Bragg peak is over half a perfect crystal's. Glassy ones have 0.15 to 0.4 of it, and some lie between.", "The hybrid's gaps of these glasses can miss those of real films by about 2 eV either way. Silica's is 9.9 eV against a measured 8.9 (Afanas'ev and Stesmans, 2000)."], "this_stack": {"electron_barrier_ev": 1.851, "hole_barrier_ev": 3.014, "r2scan_gap_at_one_k_point_ev": 1.781}, "mean_of_all_stacks": {"electron_barrier_ev": 2.0, "hole_barrier_ev": 2.864, "percent_with_a_gap": 100.0}, "partly_crystallised": false, "strongest_bragg_peak_of_the_cations": 0.218, "mean_atom_of_the_channel_faces": {"bonds_to_insulator_anions": 1.938, "bonds_to_insulator_cations": 0.0, "bonds_along_the_face": 0.0, "share_with_under_four_bonds": 0.062}, "largest_force_left_ev_angstrom": 0.096, "quench_ps": 13.8, "structure_from_learned_potential": {"lattice_angstrom": [[11.336, 0.0, 0.0], [0.0, 11.336, 0.0], [0.0, 0.0, 32.582]], "sites_fractional": [["Ga", 0.0007, 0.0122, 0.4389], ["Ga", 0.2182, 0.2251, 0.4359], ["Ga", 0.9958, 0.4976, 0.4356], ["Ga", 0.2065, 0.726, 0.4357], ["Ga", 0.5315, 0.0304, 0.4387], ["Ga", 0.7179, 0.2295, 0.4178], ["Ga", 0.5054, 0.5389, 0.4327], ["Ga", 0.8173, 0.7788, 0.448], ["As", 0.1194, 0.3709, 0.3911], ["As", 0.3746, 0.125, 0.3957], ["As", 0.1218, 0.8825, 0.3941], ["As", 0.3625, 0.635, 0.3892], ["As", 0.6218, 0.3977, 0.3901], ["As", 0.8784, 0.1238, 0.3891], ["As", 0.6399, 0.8742, 0.3994], ["As", 0.8758, 0.6302, 0.3945], ["Ga", 0.9996, 0.2516, 0.3464], ["Ga", 0.255, 0.0004, 0.3495], ["Ga", 0.0014, 0.752, 0.3491], ["Ga", 0.2481, 0.4972, 0.3476], ["Ga", 0.4946, 0.2534, 0.3496], ["Ga", 0.7468, 0.9938, 0.3489], ["Ga", 0.506, 0.7588, 0.3506], ["Ga", 0.7548, 0.5081, 0.3472], ["As", 0.125, 0.125, 0.3044], ["As", 0.375, 0.375, 0.3044], ["As", 0.125, 0.625, 0.3044], ["As", 0.375, 0.875, 0.3044], ["As", 0.625, 0.125, 0.3044], ["As", 0.875, 0.375, 0.3044], ["As", 0.625, 0.625, 0.3044], ["As", 0.875, 0.875, 0.3044], ["Ga", 0.0, 0.0, 0.261], ["Ga", 0.25, 0.25, 0.261], ["Ga", 0.0, 0.5, 0.261], ["Ga", 0.25, 0.75, 0.261], ["Ga", 0.5, 0.0, 0.261], ["Ga", 0.75, 0.25, 0.261], ["Ga", 0.5, 0.5, 0.261], ["Ga", 0.75, 0.75, 0.261], ["As", 0.125, 0.375, 0.2175], ["As", 0.375, 0.125, 0.2175], ["As", 0.125, 0.875, 0.2175], ["As", 0.375, 0.625, 0.2175], ["As", 0.625, 0.375, 0.2175], ["As", 0.875, 0.125, 0.2175], ["As", 0.625, 0.875, 0.2175], ["As", 0.875, 0.625, 0.2175], ["Ga", 0.0, 0.25, 0.174], ["Ga", 0.25, 0.0, 0.174], ["Ga", 0.0, 0.75, 0.174], ["Ga", 0.25, 0.5, 0.174], ["Ga", 0.5, 0.25, 0.174], ["Ga", 0.75, 0.0, 0.174], ["Ga", 0.5, 0.75, 0.174], ["Ga", 0.75, 0.5, 0.174], ["As", 0.125, 0.125, 0.1305], ["As", 0.375, 0.375, 0.1305], ["As", 0.125, 0.625, 0.1305], ["As", 0.375, 0.875, 0.1305], ["As", 0.625, 0.125, 0.1305], ["As", 0.875, 0.375, 0.1305], ["As", 0.625, 0.625, 0.1305], ["As", 0.875, 0.875, 0.1305], ["Ga", 0.999, 0.0046, 0.0854], ["Ga", 0.2503, 0.2504, 0.087], ["Ga", 0.0041, 0.4979, 0.0865], ["Ga", 0.2482, 0.7524, 0.0876], ["Ga", 0.4993, 0.0017, 0.0855], ["Ga", 0.7573, 0.2425, 0.0847], ["Ga", 0.5056, 0.4926, 0.0866], ["Ga", 0.7468, 0.7552, 0.0881], ["As", 0.1339, 0.3736, 0.0394], ["As", 0.3764, 0.1332, 0.0422], ["As", 0.1343, 0.8886, 0.0416], ["As", 0.3702, 0.6216, 0.047], ["As", 0.6339, 0.3654, 0.0423], ["As", 0.8866, 0.1227, 0.0343], ["As", 0.6264, 0.8801, 0.041], ["As", 0.8882, 0.6416, 0.0491], ["Ga", 0.0459, 0.2314, 0.9914], ["Ga", 0.2483, 0.0225, 0.9953], ["Ga", 0.9882, 0.786, 0.0018], ["Ga", 0.2806, 0.4835, 0.9977], ["Ga", 0.4842, 0.2693, 0.9959], ["Ga", 0.7705, 0.9781, 0.9916], ["Ga", 0.517, 0.7207, 0.0066], ["Ga", 0.7521, 0.5228, 0.0117], ["O", 0.291, 0.3126, 0.8783], ["O", 0.4811, 0.1844, 0.9485], ["Y", 0.1381, 0.4344, 0.9014], ["O", 0.9259, 0.6757, 0.595], ["Y", 0.6847, 0.6847, 0.7749], ["Al", 0.885, 0.11, 0.5782], ["O", 0.2405, 0.3214, 0.4811], ["O", 0.8438, 0.5122, 0.9654], ["O", 0.637, 0.4862, 0.5295], ["O", 0.5946, 0.7213, 0.5472], ["Al", 0.6264, 0.6654, 0.6853], ["Y", 0.2405, 0.4276, 0.5925], ["Y", 0.9612, 0.5825, 0.5351], ["O", 0.2867, 0.6535, 0.7761], ["O", 0.0513, 0.2787, 0.855], ["Y", 0.8469, 0.3806, 0.9157], ["O", 0.5112, 0.6597, 0.7241], ["Y", 0.8703, 0.6708, 0.9303], ["Y", 0.7641, 0.2018, 0.6813], ["Y", 0.2624, 0.5209, 0.4927], ["O", 0.3663, 0.8788, 0.8102], ["Y", 0.9718, 0.5911, 0.8255], ["O", 0.6838, 0.0355, 0.9489], ["Y", 0.042, 0.0322, 0.7462], ["Y", 0.3643, 0.8055, 0.7476], ["Y", 0.5282, 0.9256, 0.9347], ["O", 0.6613, 0.3588, 0.9296], ["Y", 0.369, 0.509, 0.7422], ["O", 0.5418, 0.2935, 0.8492], ["O", 0.1045, 0.6061, 0.4586], ["O", 0.7804, 0.1745, 0.6115], ["O", 0.9552, 0.4214, 0.7923], ["Y", 0.0518, 0.7213, 0.7359], ["Y", 0.4335, 0.3281, 0.6629], ["O", 0.6292, 0.2416, 0.5377], ["O", 0.4725, 0.9637, 0.4843], ["O", 0.0373, 0.7792, 0.8074], ["O", 0.6311, 0.8617, 0.8815], ["Y", 0.4836, 0.3564, 0.5257], ["O", 0.1579, 0.5217, 0.8424], ["O", 0.2526, 0.7575, 0.8795], ["O", 0.2262, 0.5457, 0.949], ["O", 0.5951, 0.9664, 0.5945], ["Y", 0.5371, 0.9467, 0.8277], ["O", 0.8546, 0.8452, 0.9745], ["O", 0.9117, 0.1992, 0.5363], ["Y", 0.099, 0.3014, 0.7042], ["Y", 0.8774, 0.8797, 0.8256], ["Al", 0.2866, 0.647, 0.6467], ["O", 0.5882, 0.2156, 0.6601], ["O", 0.008, 0.2964, 0.9405], ["O", 0.6067, 0.1048, 0.7898], ["O", 0.4438, 0.3115, 0.593], ["Y", 0.213, 0.9227, 0.677], ["Al", 0.661, 0.6265, 0.5088], ["O", 0.1526, 0.1261, 0.963], ["Y", 0.2497, 0.7439, 0.9436], ["O", 0.4348, 0.5157, 0.8824], ["Y", 0.1711, 0.3589, 0.805], ["O", 0.687, 0.6254, 0.9075], ["O", 0.7663, 0.2666, 0.7511], ["O", 0.0951, 0.1331, 0.4615], ["Al", 0.8093, 0.8816, 0.698], ["O", 0.4837, 0.0468, 0.8829], ["O", 0.6705, 0.4886, 0.7745], ["O", 0.3703, 0.7328, 0.6113], ["O", 0.0768, 0.8435, 0.6323], ["O", 0.9314, 0.4268, 0.484], ["Y", 0.5004, 0.5983, 0.5943], ["O", 0.6234, 0.606, 0.9925], ["O", 0.1958, 0.0623, 0.8689], ["O", 0.6029, 0.7273, 0.6353], ["O", 0.8865, 0.6347, 0.7626], ["O", 0.9119, 0.8988, 0.4645], ["O", 0.1766, 0.2592, 0.5684], ["O", 0.9807, 0.6271, 0.6763], ["O", 0.801, 0.706, 0.8418], ["O", 0.5695, 0.6598, 0.4664], ["Y", 0.8296, 0.4577, 0.7402], ["O", 0.8036, 0.6806, 0.4975], ["O", 0.4694, 0.3497, 0.7274], ["Y", 0.4623, 0.8892, 0.6343], ["O", 0.8322, 0.8854, 0.6451], ["O", 0.952, 0.5296, 0.8906], ["O", 0.1797, 0.8999, 0.7464], ["O", 0.5503, 0.7022, 0.8264], ["O", 0.9124, 0.3542, 0.6817], ["O", 0.4005, 0.9118, 0.6947], ["O", 0.8688, 0.9526, 0.5706], ["Al", 0.0417, 0.6919, 0.6318], ["Y", 0.181, 0.8918, 0.8397], ["Y", 0.3269, 0.1353, 0.9087], ["O", 0.3732, 0.515, 0.551], ["Y", 0.8652, 0.5085, 0.6388], ["O", 0.868, 0.4539, 0.5727], ["O", 0.3757, 0.4284, 0.8056], ["O", 0.054, 0.73, 0.9541], ["Y", 0.076, 0.283, 0.514], ["O", 0.9495, 0.8753, 0.7209], ["O", 0.1946, 0.4244, 0.7402], ["Al", 0.4171, 0.3816, 0.8561], ["O", 0.2338, 0.3084, 0.6528], ["O", 0.0688, 0.2157, 0.7667], ["O", 0.4547, 0.7411, 0.9537], ["O", 0.9875, 0.9521, 0.8705], ["Y", 0.5929, 0.16, 0.5953], ["O", 0.1238, 0.4793, 0.5381], ["O", 0.3238, 0.9521, 0.9511], ["Y", 0.9022, 0.2426, 0.8102], ["Y", 0.458, 0.7932, 0.5009], ["Y", 0.7848, 0.3436, 0.5279], ["Y", 0.3538, 0.6393, 0.8382], ["Y", 0.6303, 0.1897, 0.9006], ["O", 0.7576, 0.0262, 0.7132], ["O", 0.7167, 0.7662, 0.7116], ["O", 0.1178, 0.0998, 0.6887], ["Y", 0.5499, 0.5155, 0.9362], ["O", 0.161, 0.5958, 0.6196], ["O", 0.8772, 0.0527, 0.7886], ["O", 0.2344, 0.72, 0.6907], ["O", 0.7017, 0.8906, 0.789], ["O", 0.3842, 0.5212, 0.6483], ["Y", 0.1831, 0.145, 0.6193], ["O", 0.6255, 0.1561, 0.4532], ["O", 0.0043, 0.0779, 0.6126], ["Y", 0.0277, 0.1242, 0.8953], ["O", 0.4331, 0.4489, 0.4703], ["O", 0.8207, 0.2152, 0.8752], ["O", 0.4145, 0.4089, 0.9784], ["O", 0.7087, 0.5334, 0.6752], ["Al", 0.729, 0.0358, 0.7672], ["Y", 0.5834, 0.3084, 0.7801], ["Al", 0.6578, 0.7157, 0.8661], ["O", 0.2929, 0.721, 0.484], ["Y", 0.7269, 0.8316, 0.589], ["Al", 0.957, 0.9298, 0.6166], ["O", 0.3092, 0.0078, 0.6244]]}, "structure_after_r2scan": {"lattice_angstrom": [[11.336, 0.0, 0.0], [0.0, 11.336, 0.0], [0.0, 0.0, 32.582]], "sites_fractional": [["Ga", 0.9968, 0.0053, 0.4383], ["Ga", 0.2193, 0.2175, 0.438], ["Ga", 0.9914, 0.4896, 0.4357], ["Ga", 0.2032, 0.718, 0.4362], ["Ga", 0.5285, 0.0228, 0.4379], ["Ga", 0.7142, 0.2251, 0.4176], ["Ga", 0.4984, 0.5332, 0.4323], ["Ga", 0.8129, 0.7703, 0.4481], ["As", 0.121, 0.3657, 0.3926], ["As", 0.3733, 0.122, 0.3956], ["As", 0.122, 0.8778, 0.3946], ["As", 0.3597, 0.6336, 0.3887], ["As", 0.6205, 0.3955, 0.3904], ["As", 0.876, 0.1217, 0.3892], ["As", 0.6404, 0.8699, 0.3991], ["As", 0.875, 0.6257, 0.3944], ["Ga", 0.9989, 0.2504, 0.347], ["Ga", 0.2532, 0.9986, 0.3496], ["Ga", 0.0006, 0.75, 0.3494], ["Ga", 0.246, 0.4947, 0.348], ["Ga", 0.4932, 0.2514, 0.3497], ["Ga", 0.7454, 0.9919, 0.3487], ["Ga", 0.5047, 0.7572, 0.3506], ["Ga", 0.7536, 0.5061, 0.3472], ["As", 0.125, 0.125, 0.3044], ["As", 0.375, 0.375, 0.3044], ["As", 0.125, 0.625, 0.3044], ["As", 0.375, 0.875, 0.3044], ["As", 0.625, 0.125, 0.3044], ["As", 0.875, 0.375, 0.3044], ["As", 0.625, 0.625, 0.3044], ["As", 0.875, 0.875, 0.3044], ["Ga", 0.0, 0.0, 0.261], ["Ga", 0.25, 0.25, 0.261], ["Ga", 0.0, 0.5, 0.261], ["Ga", 0.25, 0.75, 0.261], ["Ga", 0.5, 0.0, 0.261], ["Ga", 0.75, 0.25, 0.261], ["Ga", 0.5, 0.5, 0.261], ["Ga", 0.75, 0.75, 0.261], ["As", 0.125, 0.375, 0.2175], ["As", 0.375, 0.125, 0.2175], ["As", 0.125, 0.875, 0.2175], ["As", 0.375, 0.625, 0.2175], ["As", 0.625, 0.375, 0.2175], ["As", 0.875, 0.125, 0.2175], ["As", 0.625, 0.875, 0.2175], ["As", 0.875, 0.625, 0.2175], ["Ga", 0.0, 0.25, 0.174], ["Ga", 0.25, 0.0, 0.174], ["Ga", 0.0, 0.75, 0.174], ["Ga", 0.25, 0.5, 0.174], ["Ga", 0.5, 0.25, 0.174], ["Ga", 0.75, 0.0, 0.174], ["Ga", 0.5, 0.75, 0.174], ["Ga", 0.75, 0.5, 0.174], ["As", 0.125, 0.125, 0.1305], ["As", 0.375, 0.375, 0.1305], ["As", 0.125, 0.625, 0.1305], ["As", 0.375, 0.875, 0.1305], ["As", 0.625, 0.125, 0.1305], ["As", 0.875, 0.375, 0.1305], ["As", 0.625, 0.625, 0.1305], ["As", 0.875, 0.875, 0.1305], ["Ga", 0.9984, 0.0042, 0.0851], ["Ga", 0.2498, 0.2496, 0.0865], ["Ga", 0.0046, 0.4969, 0.0863], ["Ga", 0.2487, 0.751, 0.0874], ["Ga", 0.4995, 0.0004, 0.0855], ["Ga", 0.7578, 0.2409, 0.0846], ["Ga", 0.5049, 0.4918, 0.0867], ["Ga", 0.7476, 0.7539, 0.0877], ["As", 0.131, 0.3704, 0.0388], ["As", 0.3746, 0.1289, 0.0425], ["As", 0.1315, 0.8835, 0.042], ["As", 0.3681, 0.6176, 0.0465], ["As", 0.6294, 0.361, 0.0428], ["As", 0.8834, 0.1191, 0.0334], ["As", 0.6234, 0.8754, 0.0407], ["As", 0.886, 0.6372, 0.0485], ["Ga", 0.0434, 0.2259, 0.9907], ["Ga", 0.2461, 0.0155, 0.9961], ["Ga", 0.9859, 0.7803, 0.0016], ["Ga", 0.2785, 0.4785, 0.9974], ["Ga", 0.4825, 0.2632, 0.9956], ["Ga", 0.7657, 0.9707, 0.9913], ["Ga", 0.5158, 0.7138, 0.0058], ["Ga", 0.7484, 0.5151, 0.0121], ["O", 0.2827, 0.3019, 0.8805], ["O", 0.4778, 0.1747, 0.9491], ["Y", 0.1327, 0.4256, 0.9019], ["O", 0.9185, 0.6572, 0.595], ["Y", 0.6785, 0.6694, 0.7748], ["Al", 0.8769, 0.0932, 0.577], ["O", 0.2445, 0.304, 0.4855], ["O", 0.8408, 0.4981, 0.9662], ["O", 0.6276, 0.472, 0.5272], ["O", 0.5876, 0.7063, 0.547], ["Al", 0.6198, 0.6476, 0.6852], ["Y", 0.233, 0.4089, 0.592], ["Y", 0.9511, 0.5663, 0.5348], ["O", 0.277, 0.6399, 0.7754], ["O", 0.0458, 0.2615, 0.8529], ["Y", 0.8389, 0.371, 0.9151], ["O", 0.5028, 0.6422, 0.7233], ["Y", 0.8638, 0.6578, 0.9325], ["Y", 0.7572, 0.1859, 0.68], ["Y", 0.2556, 0.5104, 0.4928], ["O", 0.3595, 0.8677, 0.809], ["Y", 0.9626, 0.5785, 0.8255], ["O", 0.6816, 0.0254, 0.9475], ["Y", 0.034, 0.0166, 0.7448], ["Y", 0.3583, 0.7903, 0.7469], ["Y", 0.5257, 0.9152, 0.9342], ["O", 0.6532, 0.3504, 0.9295], ["Y", 0.3605, 0.4939, 0.742], ["O", 0.5292, 0.2802, 0.8487], ["O", 0.1001, 0.5985, 0.4586], ["O", 0.7713, 0.1563, 0.6103], ["O", 0.9505, 0.4072, 0.7919], ["Y", 0.0455, 0.7047, 0.7359], ["Y", 0.4242, 0.3091, 0.6628], ["O", 0.6178, 0.2289, 0.5374], ["O", 0.4666, 0.9551, 0.4828], ["O", 0.0302, 0.7645, 0.8075], ["O", 0.6244, 0.8479, 0.8806], ["Y", 0.4699, 0.3393, 0.5235], ["O", 0.1483, 0.5099, 0.8424], ["O", 0.2471, 0.7474, 0.8789], ["O", 0.2227, 0.5387, 0.9485], ["O", 0.5862, 0.9485, 0.5941], ["Y", 0.5302, 0.9344, 0.8274], ["O", 0.8515, 0.8388, 0.9746], ["O", 0.9024, 0.1843, 0.5352], ["Y", 0.0918, 0.2849, 0.7029], ["Y", 0.8702, 0.8669, 0.8239], ["Al", 0.2798, 0.6279, 0.6462], ["O", 0.5814, 0.2017, 0.6588], ["O", 0.0038, 0.2869, 0.9392], ["O", 0.6015, 0.0931, 0.7898], ["O", 0.4311, 0.2919, 0.5922], ["Y", 0.2057, 0.9044, 0.676], ["Al", 0.6533, 0.6138, 0.5079], ["O", 0.1511, 0.1196, 0.9639], ["Y", 0.246, 0.7369, 0.9433], ["O", 0.4272, 0.5044, 0.882], ["Y", 0.1576, 0.3484, 0.8036], ["O", 0.6841, 0.6126, 0.9064], ["O", 0.7591, 0.2525, 0.7498], ["O", 0.0915, 0.1263, 0.461], ["Al", 0.8017, 0.8652, 0.6977], ["O", 0.4795, 0.0354, 0.8829], ["O", 0.6667, 0.4731, 0.7751], ["O", 0.3627, 0.714, 0.6109], ["O", 0.0682, 0.8256, 0.6315], ["O", 0.9243, 0.4154, 0.4833], ["Y", 0.4924, 0.5813, 0.5928], ["O", 0.6246, 0.6023, 0.9911], ["O", 0.1954, 0.0453, 0.8711], ["O", 0.597, 0.7059, 0.6346], ["O", 0.8802, 0.6196, 0.7621], ["O", 0.9067, 0.8917, 0.4632], ["O", 0.1589, 0.245, 0.5691], ["O", 0.9737, 0.6094, 0.6762], ["O", 0.7914, 0.6935, 0.8393], ["O", 0.5627, 0.6533, 0.466], ["Y", 0.8234, 0.4429, 0.7392], ["O", 0.797, 0.669, 0.4971], ["O", 0.4608, 0.3342, 0.7274], ["Y", 0.454, 0.8706, 0.6334], ["O", 0.8243, 0.8687, 0.6448], ["O", 0.9449, 0.5204, 0.8911], ["O", 0.1722, 0.8837, 0.7453], ["O", 0.5423, 0.6882, 0.8258], ["O", 0.9058, 0.3377, 0.6807], ["O", 0.3927, 0.8963, 0.6938], ["O", 0.8602, 0.935, 0.5699], ["Al", 0.0347, 0.6737, 0.6316], ["Y", 0.1757, 0.8802, 0.8387], ["Y", 0.3245, 0.1246, 0.9099], ["O", 0.3655, 0.497, 0.5506], ["Y", 0.8579, 0.4915, 0.6381], ["O", 0.8559, 0.4376, 0.5719], ["O", 0.3627, 0.416, 0.8059], ["O", 0.0501, 0.7238, 0.9536], ["Y", 0.0666, 0.2716, 0.5135], ["O", 0.941, 0.8584, 0.7211], ["O", 0.1863, 0.4097, 0.7385], ["Al", 0.4063, 0.3697, 0.8562], ["O", 0.2264, 0.2884, 0.6521], ["O", 0.0609, 0.2003, 0.765], ["O", 0.452, 0.7316, 0.953], ["O", 0.9826, 0.9498, 0.8658], ["Y", 0.5829, 0.1434, 0.5943], ["O", 0.1151, 0.4656, 0.5376], ["O", 0.3216, 0.9428, 0.9524], ["Y", 0.8938, 0.2277, 0.8095], ["Y", 0.4525, 0.7861, 0.5013], ["Y", 0.7738, 0.328, 0.5263], ["Y", 0.3445, 0.6259, 0.8378], ["Y", 0.6235, 0.1812, 0.8997], ["O", 0.75, 0.0106, 0.7123], ["O", 0.7073, 0.7512, 0.7112], ["O", 0.1112, 0.0819, 0.6875], ["Y", 0.5432, 0.5082, 0.9358], ["O", 0.1536, 0.5771, 0.6196], ["O", 0.8685, 0.0392, 0.7871], ["O", 0.2288, 0.7026, 0.69], ["O", 0.6931, 0.8777, 0.788], ["O", 0.3772, 0.5019, 0.6471], ["Y", 0.1746, 0.1261, 0.6181], ["O", 0.6183, 0.1525, 0.452], ["O", 0.9961, 0.0599, 0.6112], ["Y", 0.0291, 0.1135, 0.8946], ["O", 0.4246, 0.4405, 0.4686], ["O", 0.8088, 0.2114, 0.8732], ["O", 0.4125, 0.403, 0.9787], ["O", 0.7051, 0.5163, 0.677], ["Al", 0.721, 0.0219, 0.7662], ["Y", 0.5764, 0.2948, 0.78], ["Al", 0.6512, 0.7024, 0.8651], ["O", 0.2895, 0.7104, 0.4846], ["Y", 0.7187, 0.8143, 0.5888], ["Al", 0.9483, 0.9122, 0.6158], ["O", 0.3012, 0.9878, 0.623]]}, "definitions": "The barrier for holes is the channel's valence edge less the insulator's, and that for electrons is the insulator's conduction edge less the channel's. By our own rule, the glass's valence edge passes over one filled level for every 20 anions, which in oxides usually puts it 0.2 to 0.7 eV under the highest, and with nitrogen can put it further. Its conduction edge passes over up to as many empty levels that are spread over fewer than ten atoms.", "run_times": ["r²SCAN and HSE06 on the channel's crystal in our DFT code (8 atoms): 46 s on 16 vCPUs (Intel Xeon).", "melt, quench and vibrations of the glass with PET-MAD, 6 runs (100 atoms): 1,628 to 1,835 s each on 4 vCPUs (AMD EPYC, Intel Xeon).", "r²SCAN relaxation of the glass in our DFT code, 6 runs (100 atoms): 88 to 340 s each on 16 vCPUs (AMD EPYC, Intel Xeon).", "levels of the glass in our DFT code, once with HSE06 and twice with dielectric-dependent PBE0, 6 runs (100 atoms): 212 to 380 s each on 16 vCPUs (AMD EPYC, Intel Xeon).", "melt and quench of the insulator on the channel with PET-MAD, 10 runs (225 atoms): 539 to 1,290 s each on 16 vCPUs (AMD EPYC, Intel Xeon).", "r²SCAN relaxation of the stack in our DFT code, 10 runs (225 atoms): 206 to 502 s each on 16 vCPUs (AMD EPYC, Intel Xeon)."]}